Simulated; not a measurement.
{"formula": "Ca2PtTe4O10Cl2", "space_group": "P-1", "property": "electric field gradients and quadrupole couplings", "method": {"name": "r²SCAN", "program": "dft", "known_error": "In our tests on 74 crystals, 83 quadrupole couplings of various elements lay typically 10% from the measured ones, and within 25% four times in five, though small ones can be far off."}, "notes": ["The gradients are for atoms at rest. Vzz is the tensor's principal value of largest size. A coupling is the size of eQVzz/h, for the isotope's tabulated quadrupole moment Q (Stone, IAEA, INDC(NDS)-0833, 2021). A site's number counts its element's sites in the structure's order.", "Spin–orbit coupling is left out, which can move the gradients at and beside Pt and Te. In our tests it moved some heavy elements' by next to nothing, and Bi's in Bi₂Se₃ by over half.", "The remaining notes are on the crystal's structure and ground state.", "In our tests on compounds of Rh, Ir, Pd, Pt or Au with oxygen or a halogen, the gap in r²SCAN was typically 30 to 50% narrower than HSE06's, which may itself be too wide.", "With spin–orbit coupling a gap in r²SCAN is usually too narrow, so it needn't be nearer the real one than the gap without."], "caution": "Some of these results are doubtful; see the notes after them.", "values": {"sites": {"Ca": {"Vzz_1e21_V_per_m2": 2.83, "asymmetry": 0.13, "isotope": "43Ca", "quadrupole_coupling_size_MHz": 2.79, "highest_NQR_line_MHz": 0.597}, "Pt": {"Vzz_1e21_V_per_m2": null}, "Te1": {"Vzz_1e21_V_per_m2": -53.6, "asymmetry": 0.42}, "Te2": {"Vzz_1e21_V_per_m2": -44.9, "asymmetry": 0.12}, "Cl": {"Vzz_1e21_V_per_m2": -6.34, "asymmetry": 0.67, "Vzz_axis": "at 87° to its shortest bond (to Te)", "isotope": "35Cl", "quadrupole_coupling_size_MHz": 12.5, "highest_NQR_line_MHz": 6.72}, "O1": {"Vzz_1e21_V_per_m2": 11.3, "asymmetry": 0.9, "isotope": "17O", "quadrupole_coupling_size_MHz": 7.0, "highest_NQR_line_MHz": 1.88}, "O2": {"Vzz_1e21_V_per_m2": 12.2, "asymmetry": 0.09, "isotope": "17O", "quadrupole_coupling_size_MHz": 7.58, "highest_NQR_line_MHz": 2.27}, "O3": {"Vzz_1e21_V_per_m2": 10.1, "asymmetry": 0.84, "isotope": "17O", "quadrupole_coupling_size_MHz": 6.23, "highest_NQR_line_MHz": 1.69}, "O4": {"Vzz_1e21_V_per_m2": -8.69, "asymmetry": 0.84, "isotope": "17O", "quadrupole_coupling_size_MHz": 5.38, "highest_NQR_line_MHz": 1.46}, "O5": {"Vzz_1e21_V_per_m2": 9.91, "asymmetry": 0.49, "isotope": "17O", "quadrupole_coupling_size_MHz": 6.13, "highest_NQR_line_MHz": 1.76}}}, "structure": {"cell": {"a": 5.403, "b": 7.354, "c": 8.888, "alpha": 74.24, "beta": 77.11, "gamma": 77.78}, "sites": [["Ca", "2i", 0.1742, 0.1048, 0.6004], ["Pt", "1a", 0, 0, 0], ["Te", "2i", 0.3579, 0.5936, 0.642], ["Te", "2i", 0.4115, 0.1688, 0.1249], ["Cl", "2i", 0.104, 0.5418, 0.1867], ["O", "2i", 0.1136, 0.0496, 0.1849], ["O", "2i", 0.1642, 0.8006, 0.5299], ["O", "2i", 0.3327, 0.3977, 0.5297], ["O", "2i", 0.3449, 0.0679, 0.8748], ["O", "2i", 0.4598, 0.1472, 0.3351]], "relaxed_in": "r²SCAN", "starting_structure": "a calculated one from the Open Quantum Materials Database"}, "ground_state": {"method": "r²SCAN", "program": "dft", "energy_above_hull_meV_per_atom": 15, "magnetic_order": "none"}, "notes_on_the_results": {"notes": ["In 10²¹ V/m², Vzz comes out as −14.3 (asymmetry 0.50) at Pt. That isn't given as a value, since it's what is left of large parts that cancel, on which our codes have disagreed.", "By Löwdin's projections, Cl's p orbital along the axis of Vzz holds 1.94 electrons, and the two across it 1.82 each on average. These counts move charge from anions to cations, so they compare only between sites with like neighbours, and to about 0.03 electron. In our tests an imbalance of under 0.2 electron followed the gradient poorly.", "Where the asymmetry is near 1, Vzz's sign and axis say little."]}, "run_times": {"this_property": ["r²SCAN single point with electric field gradients (19 atoms, 120 k-points): 21 s on 16 vCPUs (Intel Xeon).", "r²SCAN single point (19 atoms, 120 k-points): 23 s on 16 vCPUs (Intel Xeon).", "Together these used 12 vCPU-minutes."]}}